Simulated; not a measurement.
{"formula": "Ga2Se3", "space_group": "Cc", "property": "piezoelectric response", "method": {"name": "r²SCAN, from the Berry phases and stresses of strained cells, the Born charges and the vibrations at Γ, at 0 K", "program": "our DFT code", "known_error": "In our tests of r²SCAN on three crystals like wurtzite, d₃₃ was 2 to 20% from the measured one, and a soft crystal's coefficients, or those whose electrons' and atoms' parts largely cancel, can be much further off."}, "notes": ["The coefficients are the independent ones of one domain, in Voigt's notation, with x along a and y in the plane of a and b. e is for a held strain, and d for a free crystal.", "The remaining notes are on the crystal's structure and ground state.", "The gap in r²SCAN is typically 20 to 30% too narrow, by our tests."], "caution": "Some of these results are doubtful; see the notes after them.", "structure": {"cell": {"a": 6.727, "b": 11.827, "c": 6.695, "beta": 108.64}, "sites": [["Ga", "4a", 0, 0.0852, 0], ["Ga", "4a", 0.0321, 0.2512, 0.5035], ["Se", "4a", 0.1341, 0.4146, 0.3634], ["Se", "4a", 0.145, 0.2566, 0.8899], ["Se", "4a", 0.1619, 0.0781, 0.3851]], "relaxed_in": "r²SCAN", "starting_structure": "a measured one from the Crystallography Open Database"}, "values": {"largest_longitudinal_e_C_per_m2": 0.16, "largest_longitudinal_d_pC_per_N": 3.0, "largest_shear_d_pC_per_N": 5.9, "size_of_hydrostatic_d_pC_per_N": 0.5, "largest_longitudinal_g_mV_m_per_N": 33.5, "largest_thickness_coupling_k2_percent": 0.4, "largest_shear_thickness_coupling_k2_percent": 0.6, "largest_clamped_film_e31f_C_per_m2": 0.14, "largest_harvesting_figure_GPa": 0.2, "e_C_per_m2": {"e11": -0.15, "e12": 0.06, "e13": 0.04, "e15": -0.04, "e24": 0.09, "e26": 0.02, "e31": 0.03, "e32": 0.07, "e33": -0.11, "e35": 0.0}, "d_pC_per_N": {"d11": -2.9, "d12": 1.9, "d13": 0.7, "d15": -0.2, "d24": 5.2, "d26": 2.7, "d31": 0.2, "d32": 1.5, "d33": -1.4, "d35": 0.5}, "elastic_constants_GPa": {"C11": 68.5, "C12": 19.8, "C13": 15.2, "C22": 59.0, "C23": 13.0, "C33": 91.5, "C44": 21.5, "C55": 21.1, "C66": 25.2, "C15": 7.6, "C25": -8.4, "C35": -3.2, "C46": -8.3}}, "ground_state": {"method": "r²SCAN", "program": "our DFT code", "energy_above_hull_meV_per_atom": 0, "magnetic_order": "none"}, "notes_on_the_results": {"notes": ["The longitudinal e is largest in size along (x, y, z) = (0.99, 0.00, 0.11), at −0.16 C/m². Of that, +0.43 comes from the electrons with the atoms held, and −0.59 from the atoms' shifts, to which the vibration at 270 cm⁻¹ (53% Ga and 47% Se, by kinetic energy) gives −0.33.", "A plate's most nearly longitudinal thickness vibration has a coupling k² of up to 0.4%, with the plate's normal along a. Along it, the static permittivity with the cell held is 9.8, and the stiffness against stretching is 68 GPa. A shear thickness vibration's k² is up to 0.6%, with the normal along b.", "In a film that its substrate holds in the plane, the transverse coefficient e₃₁,f, which is the charge on its faces for a stretch in the plane, is up to 0.14 C/m² in size, with the film's normal along (x, y, z) = (−0.08, 0.90, 0.42). The harvesting figure e₃₁,f²/ε is up to 0.2 GPa, with the normal along (x, y, z) = (−0.07, 0.91, 0.41), where the film's relative permittivity is 10.3.", "In size, the largest longitudinal d is 3.0 pC/N, along (x, y, z) = (0.30, 0.84, 0.46). The largest voltage coefficient g of a plate with electrodes on its faces, which is d over the free crystal's permittivity, both along its normal, is 33.5 mV m/N, along (x, y, z) = (1.00, 0.00, 0.03). The largest shear coefficient of any cut is 5.9 pC/N in size, with the field along b, and the shear in a plane that contains the field. The hydrostatic coefficient, which is the polarisation that an equal pressure on all sides gives, is 0.5 pC/N in size.", "The electrons' and the atoms' parts largely cancel, so e and the figures that follow from it are rough.", "The remaining notes are on the crystal's structure and ground state.", "Only estimates put some other structures of this formula higher, so one may still be lower. They rest partly on a stored DFT result in VASP's r²SCAN, shifted by a fit to the scale of our DFT code's r²SCAN, and partly on a structure that a learned potential relaxed, and DFT didn't."]}, "run_times": {"this_property": ["Our DFT code, r²SCAN DFPT Γ-point phonons, permittivity and Born charges with their ground state (10 atoms, 4×4×4 k-mesh, 8×8×8 k-mesh for the field's response in a reduced basis): 15 min on 16 vCPUs (Intel Xeon).", "Our DFT code, r²SCAN single point with Berry-phase polarisation, 6 runs (10 atoms, 5×5×5 k-mesh): 45 s to 2.6 min each on 4 vCPUs, summing to 9.5 min.", "Our DFT code, r²SCAN single point with Berry-phase polarisation, 3 runs (10 atoms, 5×5×5 k-mesh): 50 to 58 s each on 16 vCPUs, summing to 2.6 min.", "Together these used 5.4 vCPU-hours."]}}